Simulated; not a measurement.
{"formula": "LaSb", "space_group": "Fm-3m", "property": "Bader charges", "method": {"name": "r²SCAN+rVV10, with Bader's analysis of the density", "program": "our DFT code", "known_error": "In our tests on over 100 crystals, our DFT code's and VASP's mean charges of an element differed by 0.01 e in the median, and by about 0.3 e at most, in perchlorates, where our DFT code's match a calculation with all the electrons."}, "notes": ["A Bader charge is not an oxidation state: in a salt it's usually smaller, and in an alloy it also counts how the atoms share the space.", "Our own script averages the atoms' charges, and gives any maximum of the density on a bond between two like atoms of a non-metal or metalloid to those atoms.", "Electrons between the atoms, as in an electride, count as an atom's unless the density has a maximum there.", "The values leave out spin–orbit coupling."], "structure": {"cell": {"a": 6.532}, "sites": [["La", "4a", 0, 0, 0], ["Sb", "4b", 0.5, 0.5, 0.5]], "relaxed_in": "r²SCAN+rVV10", "starting_structure": "a measured one from the Crystallography Open Database"}, "values": {"mean_charges_e": {"La": 1.6, "Sb": -1.6}, "mean_basin_volumes_Å3": {"La": 24.5, "Sb": 45.2}}, "ground_state": {"method": "r²SCAN+rVV10", "program": "our DFT code", "energy_above_hull_meV_per_atom": 0, "magnetic_order": "none"}, "notes_on_the_results": {"notes": ["The remaining notes are on the crystal's structure and ground state.", "Spin–orbit coupling takes the ground state's density of states at the Fermi level from 0.07 to 0.10 per eV per atom."]}, "run_times": {"this_property": ["Our DFT code, r²SCAN+rVV10 single point with Bader charges (2 atoms, 15×15×15 k-mesh): 4 s on 4 vCPUs (AMD EPYC)."]}}